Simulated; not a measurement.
{"title": "Selective deposition: the packing of a layer of pyrrole on bare W(110)", "series": [{"series": "Selective deposition: a layer of pyrrole on each surface", "what_changes": "the surface"}, {"series": "Selective deposition: a layer of each inhibitor on bare W(110)", "what_changes": "the inhibitor"}], "layer": "a layer of C₄H₄N from pyrrole, held by C–W and N–W bonds", "equation": "pyrrole → C₄H₄N* + ½ H₂", "notation": "A star marks what is bound to the surface.", "method": {"slab": "The slab was cut from the bulk crystal, with 4 atomic layers. The lowest 2 are held at the bulk's places. Its pattern was then repeated in a wider cell. For this record DFT relaxed all but the 42 held atoms of the slab's 84 (W₈₄), in a periodic cell of 12.94 by 12.94 Å at 118° (1.48 nm²) that is 25 Å high.", "dft": "Plane-wave PAW DFT, with a cutoff of 510 eV (around which the plane waves fade out), a 2×2 mesh of k-points shifted from Γ by 0.5 and 0.5 of a step, Gaussian smearing of 0.2 eV and a dipole correction. Each gas is one molecule in a box, at the same cutoff. Structures were converged on r²SCAN+rVV10's own forces, nearly always to 0.04 eV/Å, and to 0.1 unless a doubt says otherwise, by our optimiser, in which a learned potential only chooses the next point. Each energy is then a single point with a search for lower electronic states, magnetic ones included. The values in optB88-vdW, rev-vdW-DF2 and RPBE are such single points on r²SCAN+rVV10's structures, and not those methods' own minima or saddles. RPBE has no dispersion term, so can put a state that dispersion binds, as it does a large adsorbed molecule, far too high.", "form": "Its form is the product of a first reaction on the clean face: scission of one of its C–H bonds. Our rule on r²SCAN+rVV10's rates picked it as the likeliest to last, of the forms that were calculated. The hydrogen that it leaves on the face is taken to go as H₂, with no barrier calculated. The fragment may well go on to lose more, which this layer leaves out.", "search": "Molecules were added one at a time, from 789 starts in all, which the potential PET-MAD (PET-MAD-S 1.6, learned from r²SCAN without spin), with D3(BJ) added, relaxed and ranked. The molecules could change their sites, and evenly spaced starts were tried too. The best were also annealed from 450 K with a second learned potential. At each listed coverage DFT took a few steps from the best few of each search, and relaxed the lowest. A lower packing may exist.", "lower_forms": "In r²SCAN+rVV10, the search for a precursor's reactions on this layer found the layer with a hole 0.15 eV lower. DFT relaxed each such form, in which molecules or protons have moved. The energies below are the lowest forms', but the structures, their other properties and the run times are the first search's. RPBE wasn't run on all those forms, so some energies lack it."}, "known_errors": ["This method's transition states missed our check against measurements: r²SCAN+rVV10 put 18 of 19, mostly of small molecules on silicon and metals, lower against the gas than experiments do, and was off by 0.38 eV on average (76% of their mean size, or 3.7 decades in a rate at 250 °C), and rev-vdW-DF2 by 0.30 eV (59%). A second check judged r²SCAN+rVV10's mean errors by pass marks that we fixed beforehand. Its measurements are mostly of small molecules, and its desorptions mostly of weakly bound ones, near 200 K. The 55 free-energy barriers to desorption from metals were 22% off, mostly too high, which passes, but is no better than guessing one value for all (rev-vdW-DF2 was 30% off, mostly too low, and misses). Without Au and Ag r²SCAN+rVV10's error is 32%, which would miss. The 31 on bare oxides and graphite were 18% off, which passes (rev-vdW-DF2 was 29% off, and misses). The 20 prefactors of desorption were 1.5 decades off, mostly too high, which only just passes, but is no better than guessing one value for all. The 16 free-energy barriers to a first reaction on metals were 26% off, mostly too low, which misses (rev-vdW-DF2 was 26% off, mostly too low, and misses). The 14 free-energy barriers to a layer's decomposition on metals were 51% off, mostly too high, which misses, and is no better than guessing one value for all (rev-vdW-DF2 was 50% off, and misses). The worst was four times too high, in a perfect layer that left its fragments no free site, and 3 more layers gave no value. The 10 chances that a precursor reacts at a collision were 4.2 decades off, too high in 8, which misses, and is no better than guessing one value for all (rev-vdW-DF2 was 4.0 decades off, too high in 8, and misses). About half of those references are our estimates from the dose that saturates a face, whereas the calculation is for its best site. The 12 chances that H₂ or CH₄ reacts at a collision with a metal were 1.6 decades off, too high in 12, which passes (rev-vdW-DF2 was 1.0 decades off, too high in 10, and passes). The 43 full layers' densities were 27% off, which misses. On metals the outcome was right for 42 of 43 molecules that react on heating, and 18 of 27 that leave whole, which misses. Another 5 of its slowest cases hadn't ended. No rate was checked for a precursor of Mo, Ru or Hf, on a native oxide, or for any precursor on a layer.", "Of 30 random early layers that were searched again, twice as hard and from another seed, 28 (nine on conductors) were compared in r²SCAN+rVV10, as the other two had since been given another form. The full layer's count changed in 10 (36%), by one molecule in seven and by two in three, so its density is rough. At the same coverage the mean energy of adding moved by 0.05 eV on average (4% of its mean size), either way. The first molecule's moved by over 0.1 eV in five, and by 0.69 eV (32%) at most.", "Every molecule takes one form, that of the first on the clean face, and counts only if it lies about as close to the face as that. Later reactions, such as further bonds to the face or cross-links, are left out, as are the barriers to adding each molecule. The cell holds a whole number of molecules, so the density comes in steps of 0.67 per nm². A real layer has disorder and gaps that so small a cell can't show.", "Energies are electronic ones, extrapolated to no smearing, with no zero-point, thermal or entropy terms and no spin–orbit coupling. They hold for this slab and coverage, and the slab's size wasn't varied for this case.", "These are calculated steps on ideal slabs, and no forecast of whether or where a film grows, even where the methods agree. A rule that we built on such steps called 22 of 50 published cases of selective deposition rightly (44%), where always saying “no selectivity” gets 25."], "coverages": {"about": "An energy of adding is the equation's, for each molecule that was added since the row before, and is negative where that is favourable. Heights are those of each molecule's top atom above the clean face's four highest heavy atoms. The hidden share and the widest opening (a circle's diameter) are of the molecules' van der Waals spheres, seen from straight above. The spacing is the mean distance to the nearest molecule's foot. Charges are Bader's, for each molecule's largest fragment. All but the energies are r²SCAN+rVV10's.", "in_order": [{"molecules": 0, "per_nm2": 0.0, "dipole_e_Å": 0.07, "work_function_eV": 4.96}, {"molecules": 1, "per_nm2": 0.7, "energy_of_adding_eV": {"r²SCAN+rVV10": -2.07, "rev-vdW-DF2": -1.82, "optB88-vdW": -1.7, "RPBE": -0.54}, "bonds_to_the_face": {"C–W": {"for_each_molecule": 6.0, "mean_Å": 2.37}, "N–W": {"for_each_molecule": 1.0, "mean_Å": 2.13}}, "heights_Å": [2.9], "spacing_Å": 12.9, "hidden_share": 0.19, "widest_opening_Å": 8.9, "charge_e": -1.15, "dipole_e_Å": 0.61, "work_function_eV": 4.29}, {"molecules": 2, "per_nm2": 1.3, "bonds_to_the_face": {"C–W": {"for_each_molecule": 7.0, "mean_Å": 2.41}, "N–W": {"for_each_molecule": 1.0, "mean_Å": 2.11}}, "heights_Å": [2.8, 2.9], "spacing_Å": 6.1, "hidden_share": 0.37, "widest_opening_Å": 7.9, "charge_e": -1.23, "dipole_e_Å": 1.08, "work_function_eV": 3.72}, {"molecules": 3, "per_nm2": 2.0, "bonds_to_the_face": {"C–W": {"for_each_molecule": 7.0, "mean_Å": 2.39}, "N–W": {"for_each_molecule": 1.0, "mean_Å": 2.12}}, "heights_Å": [2.9, 2.9, 2.9], "spacing_Å": 5.6, "hidden_share": 0.55, "widest_opening_Å": 5.5, "charge_e": -1.31, "dipole_e_Å": 1.38, "work_function_eV": 3.36}, {"molecules": 4, "per_nm2": 2.7, "bonds_to_the_face": {"C–W": {"for_each_molecule": 7.8, "mean_Å": 2.4}, "N–W": {"for_each_molecule": 1.0, "mean_Å": 2.1}}, "heights_Å": [2.8, 2.9, 2.9, 2.9], "spacing_Å": 5.4, "hidden_share": 0.71, "widest_opening_Å": 3.3, "charge_e": -1.39, "dipole_e_Å": 1.64, "work_function_eV": 3.05}, {"molecules": 5, "per_nm2": 3.4, "bonds_to_the_face": {"C–W": {"for_each_molecule": 6.8, "mean_Å": 2.4}, "N–W": {"for_each_molecule": 0.8, "mean_Å": 2.11}}, "heights_Å": [2.8, 2.8, 2.9, 2.9, 4.6], "spacing_Å": 4.5, "hidden_share": 0.82, "widest_opening_Å": 2.9, "charge_e": -1.22, "dipole_e_Å": 1.75, "work_function_eV": 2.92}, {"molecules": 6, "per_nm2": 4.0, "bonds_to_the_face": {"C–W": {"for_each_molecule": 5.7, "mean_Å": 2.38}, "N–W": {"for_each_molecule": 0.7, "mean_Å": 2.11}}, "heights_Å": [2.8, 2.8, 2.9, 2.9, 4.6, 5.6], "spacing_Å": 4.2, "hidden_share": 0.9, "widest_opening_Å": 3.0, "charge_e": -1.1, "dipole_e_Å": 1.55, "work_function_eV": 3.16}, {"molecules": 7, "per_nm2": 4.7, "is": "the full layer", "bonds_to_the_face": {"C–W": {"for_each_molecule": 5.0, "mean_Å": 2.38}, "N–W": {"for_each_molecule": 0.6, "mean_Å": 2.09}}, "heights_Å": [2.8, 2.8, 2.9, 2.9, 5.5, 5.6, 5.7], "spacing_Å": 4.4, "hidden_share": 0.97, "widest_opening_Å": 0.9, "charge_e": -0.98, "dipole_e_Å": 1.27, "work_function_eV": 3.49}, {"molecules": 8, "per_nm2": 5.4, "is": "one more than the full layer", "bonds_to_the_face": {"C–W": {"for_each_molecule": 2.5, "mean_Å": 2.34}, "N–W": {"for_each_molecule": 0.5, "mean_Å": 2.42}}, "heights_Å": [4.1, 4.1, 4.2, 4.3, 4.9, 5.0, 5.3, 5.4], "spacing_Å": 3.7, "hidden_share": 0.96, "widest_opening_Å": 2.0, "charge_e": -0.63, "dipole_e_Å": 1.5, "work_function_eV": 3.21}]}, "full_layer": {"criterion": "By our own criterion the layer is full once further molecules would each gain over 2.0 eV less than the first, on average. That is, roughly and within bounds of our own, how much more weakly a molecule could bind and still be taken up and stay at 200 °C.", "molecules": 7, "per_nm2": 4.7, "count_by_each_method_among_the_listed_coverages": {"r²SCAN+rVV10": 7, "rev-vdW-DF2": 7, "optB88-vdW": 7, "RPBE": 7}}, "values": [{"quantity": "the energy of adding the first molecule", "eV": {"r²SCAN+rVV10": -2.07, "rev-vdW-DF2": -1.82, "optB88-vdW": -1.7, "RPBE": -0.54}, "agreement": "The slab's 3 methods with dispersion agree on the sign, and span 0.37 eV, or 18% of r²SCAN+rVV10's value. RPBE, without dispersion, has the same sign as r²SCAN+rVV10."}, {"quantity": "the mean energy of adding a molecule, up to the full layer", "eV": {"r²SCAN+rVV10": -1.37, "rev-vdW-DF2": -1.17, "optB88-vdW": -1.11, "RPBE": 0.16}, "agreement": "The slab's 3 methods with dispersion agree on the sign, and span 0.26 eV, or 19% of r²SCAN+rVV10's value. RPBE, without dispersion, has the opposite sign to r²SCAN+rVV10."}], "notes": ["On a 3×3 mesh of k-points, r²SCAN+rVV10 moves the first molecule's energy by -0.08 eV (4%).", "On a 3×3 mesh of k-points, r²SCAN+rVV10 moves the full layer's mean energy by +0.00 eV (0%)."], "structure": {"about": "The full layer as r²SCAN+rVV10 relaxed it, in Å, without the hydrogens on carbon. The vacuum lies along +z.", "cell_in_the_plane": [[12.94, 0.0], [-5.99, 11.47]], "molecules": ["C 12.83 0.34 14.79; C 11.75 -0.64 14.78; C 10.47 0.05 14.73; N 10.76 1.47 14.68; C 12.20 1.59 14.32; H 10.42 2.04 15.45", "C 4.72 2.37 14.80; C 3.54 1.51 14.83; C 2.35 2.33 14.74; N 2.77 3.69 14.66; C 4.23 3.68 14.31; H 2.42 4.33 15.37", "C -3.11 7.47 14.81; C -4.14 6.45 14.82; C -5.45 7.11 14.74; N -5.19 8.54 14.68; C -3.75 8.70 14.34; H -5.49 9.08 15.49", "C 1.75 9.67 14.80; C 0.67 8.68 14.80; C -0.60 9.41 14.72; N -0.28 10.82 14.65; C 1.16 10.91 14.29; H -0.58 11.42 15.41", "C 7.21 4.05 16.03; C 7.33 3.42 17.29; C 7.84 2.16 17.05; N 8.06 2.05 15.71; C 7.66 3.19 15.00; H 8.15 1.16 15.22", "C 0.62 5.49 15.88; C 0.13 5.22 17.17; C -1.14 4.70 17.02; N -1.41 4.70 15.68; C -0.36 5.17 14.91; H -2.27 4.34 15.28", "C 4.29 8.29 16.07; C 4.36 7.65 17.32; C 4.44 6.30 17.05; N 4.42 6.14 15.71; C 4.33 7.35 15.01; H 4.55 5.24 15.23"], "atoms_of_the_face_that_they_are_bonded_to": "W 2.29 3.81 12.63; W -0.55 8.17 12.73; W -0.79 10.89 12.63; W 4.98 2.16 12.69; W 4.87 4.92 12.67; W 4.60 7.62 12.84; W 1.91 9.28 12.71; W 7.74 0.59 12.61; W 7.54 3.26 12.84; W 7.35 5.97 12.73; W 4.45 10.36 12.73; W 10.21 1.62 12.66; W -3.08 7.09 12.68; W 7.14 8.68 12.66; W -0.02 -0.01 12.68; W -0.19 2.79 12.67; W -0.38 5.44 12.77; W -3.27 9.87 12.64; W 2.49 1.07 12.69"}, "notes_on_the_results": {"doubts": ["At 200 °C, with the inhibitor at 100 Pa and what it gives off at 0.1 Pa, this layer's free energy is about 0.3 eV a cell above that of a layer of 6 molecules, by r²SCAN+rVV10 and a lone molecule's thermal terms. So it would fill only with more of the inhibitor, or less of that gas."]}, "run_times": ["search for a layer's packing with the learned potential PET-MAD and D3(BJ), 10 runs (93 to 174 atoms): 179 to 597 s each on 32 vCPUs (AMD EPYC, Intel Xeon).", "r²SCAN+rVV10 relaxation, with the learned potential PET-MAD choosing the steps, 3 runs (84 to 138 atoms): 91 to 528 s each on 16 vCPUs (AMD EPYC, Intel Xeon).", "r²SCAN+rVV10 single point, with a search for lower electronic states, 15 runs (84 to 174 atoms): 735 to 7,989 s each on 16 vCPUs (AMD EPYC, Intel Xeon).", "anneals by molecular dynamics, and relaxations with a learned potential, and not DFT, 10 runs (93 to 174 atoms): 110 to 153 s each on one shared H100.", "r²SCAN+rVV10 start of a relaxation, with the learned potential PET-MAD choosing the steps, 49 runs (93 to 174 atoms): 112 to 1,288 s each on 16 vCPUs (AMD EPYC, Intel Xeon).", "r²SCAN+rVV10 relaxation of a molecule in the DFT code, with the learned potential PET-MAD choosing the steps, 2 runs (2 to 10 atoms): 13 to 48 s each on 8 vCPUs (AMD EPYC).", "r²SCAN+rVV10 single point of a molecule in the DFT code, with a search for lower electronic states, 2 runs (2 to 10 atoms): 14 to 37 s each on 8 vCPUs (AMD EPYC).", "search for a layer's weakest molecule with the learned potential PET-MAD and D3(BJ) (147 atoms): 117 s on 16 vCPUs (Intel Xeon).", "rev-vdW-DF2 single point, with a search for lower electronic states, 10 runs (84 to 156 atoms): 350 to 1,371 s each on 16 vCPUs (AMD EPYC, Intel Xeon).", "optB88-vdW single point, with a search for lower electronic states, 10 runs (84 to 156 atoms): 336 to 1,243 s each on 16 vCPUs (AMD EPYC, Intel Xeon).", "RPBE single point, with a search for lower electronic states, 10 runs (84 to 156 atoms): 319 to 1,365 s each on 16 vCPUs (AMD EPYC, Intel Xeon).", "rev-vdW-DF2 single point of a molecule in the DFT code, with a search for lower electronic states, 2 runs (2 to 10 atoms): 14 to 27 s each on 8 vCPUs (AMD EPYC, Intel Xeon).", "optB88-vdW single point of a molecule in the DFT code, with a search for lower electronic states, 2 runs (2 to 10 atoms): 14 to 22 s each on 8 vCPUs (AMD EPYC).", "RPBE single point of a molecule in the DFT code, with a search for lower electronic states, 2 runs (2 to 10 atoms): 7 to 12 s each on 8 vCPUs (AMD EPYC).", "r²SCAN+rVV10 single point, with a search for lower electronic states (147 atoms): 511 s on 32 vCPUs (AMD EPYC)."]}